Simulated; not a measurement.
{"formula": "Ba2CdAs2", "space_group": "Cmc2_1", "property": "electric field gradients and quadrupole couplings", "method": {"name": "r²SCAN+rVV10", "program": "dft", "known_error": "In our tests on 74 crystals, 83 quadrupole couplings of various elements lay typically 10% from the measured ones, and within 25% four times in five, though small ones can be far off."}, "notes": ["The gradients are for atoms at rest. Vzz is the tensor's principal value of largest size. A coupling is the size of eQVzz/h, for the isotope's tabulated quadrupole moment Q (Stone, IAEA, INDC(NDS)-0833, 2021). A site's number counts its element's sites in the structure's order."], "caution": "Some of these results are doubtful; see the notes after them.", "values": {"sites": {"Ba1": {"Vzz_1e21_V_per_m2": 7.21, "asymmetry": 0.23, "isotope": "137Ba", "quadrupole_coupling_size_MHz": 41.2, "highest_NQR_line_MHz": 20.8}, "Ba2": {"Vzz_1e21_V_per_m2": 9.23, "asymmetry": 0.34, "isotope": "137Ba", "quadrupole_coupling_size_MHz": 52.7, "highest_NQR_line_MHz": 26.8}, "Cd": {"Vzz_1e21_V_per_m2": -5.12, "asymmetry": 0.78}, "As1": {"Vzz_1e21_V_per_m2": -12.5, "asymmetry": 0.65, "Vzz_axis": "at 87° to its shortest bond (to Cd)", "isotope": "75As", "quadrupole_coupling_size_MHz": 94.2, "highest_NQR_line_MHz": 50.3}, "As2": {"Vzz_1e21_V_per_m2": 14.5, "asymmetry": 0.88, "Vzz_axis": "at 30° to its shortest bond (to Cd)", "isotope": "75As", "quadrupole_coupling_size_MHz": 109, "highest_NQR_line_MHz": 61.1}}}, "structure": {"cell": {"a": 4.596, "b": 17.388, "c": 8.071}, "sites": [["Ba", "4a", 0, 0.0388, 0], ["Ba", "4a", 0, 0.204, 0.335], ["Cd", "4a", 0, 0.406, 0.1481], ["As", "4a", 0, 0.1715, 0.7277], ["As", "4a", 0, 0.4403, 0.8001]], "relaxed_in": "r²SCAN+rVV10", "starting_structure": "a measured one from the Crystallography Open Database"}, "ground_state": {"method": "r²SCAN+rVV10", "program": "dft", "energy_above_hull_meV_per_atom": 0, "magnetic_order": "none"}, "notes_on_the_results": {"notes": ["By Löwdin's projections, As1's p orbital along the axis of Vzz holds 1.45 electrons, and the two across it 1.37 each on average; As2's p orbital along the axis of Vzz holds 1.31 electrons, and the two across it 1.41 each on average. These counts move charge from anions to cations, so they compare only between sites with like neighbours, and to about 0.03 electron. In our tests an imbalance of under 0.2 electron followed the gradient poorly.", "Where the asymmetry is near 1, Vzz's sign and axis say little.", "The remaining notes are on the crystal's structure and ground state.", "Learned potentials relaxed some other structures of this formula and put them higher, and DFT didn't calculate them, so one may still be lower.", "At its size, the gap in r²SCAN+rVV10 is typically 20 to 40% too narrow, by our tests, and can be under half the real one."]}, "run_times": {"this_property": ["r²SCAN+rVV10 single point with electric field gradients (10 atoms, 144 k-points): 38 s on 4 vCPUs (AMD EPYC).", "r²SCAN+rVV10 single point (10 atoms, 144 k-points): 53 s on 4 vCPUs (AMD EPYC).", "Together these used 6.1 vCPU-minutes."]}}